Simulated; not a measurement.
{"formula": "FeAuSn2", "space_group": "P-3m1", "property": "plasma frequency and Fermi velocity", "method": {"name": "r²SCAN", "program": "The DFT code and BoltzTraP2 26.3.1", "known_error": "In our tests on 28 metals, its plasma frequencies missed the measured ones by 13% in the median and were mostly too high, most of all in the magnets Fe and FeSn, at 1.7 and 2.6 times the measured."}, "notes": ["BoltzTraP2 interpolated the bands from 2508 irreducible k-points. The sums over the Fermi surface are at 300 K, without spin–orbit coupling, averaged over magnetic domains. The plasma frequency is Drude's, unscreened. All electrons are taken to have one mean free path λ, which isn't calculated. Correlations that make electrons heavier are left out.", "These are the figures of the magnetic order that is given, and can change much with that order.", "The remaining notes are on the crystal's structure and ground state.", "r²SCAN puts the magnetic metals Cr, Fe and Co too low in energy beside many of their compounds, so one that has been made can seem unstable, most of all where that element is among its competing phases. r²SCAN puts grey tin, the reference for Sn, about 0.1 eV per atom too far below white tin, the metal (against the real difference in Mehl et al., arXiv:2010.07168). So a metal's formation energy can be about 0.1 eV too high for each Sn atom, as our fit to measured intermetallics also finds, with a wide scatter. That changes its energy above the hull only where elemental Sn is a competing phase.", "A non-collinear magnetic order, of which none was calculated, may be lower.", "r²SCAN can give a metal moments that are too large, or that the real one lacks, and can choose the wrong order."], "caution": "The crystal's structure or ground state is in some doubt; see the notes after the results.", "structure": {"cell": {"a": 4.253, "c": 5.281}, "sites": [["Fe", "1a", 0, 0, 0], ["Au", "1b", 0, 0, 0.5], ["Sn", "2d", "1/3", "2/3", 0.2222]], "relaxed_in": "r²SCAN", "starting_structure": "a guess, made by putting other elements into another crystal's structure, and relaxing or resizing it with learned potentials"}, "values": {"plasma_frequency_eV": 5.24, "rms_fermi_velocity_1e5_m_per_s": 7.26, "resistivity_times_mean_free_path_1e-16_ohm_m2": 14.1, "lowest_plasma_frequency_eV": 4.12, "highest_plasma_frequency_eV": 5.71, "resistivity_times_mean_free_path_along_best_axis_1e-16_ohm_m2": 12.1, "resistivity_times_mean_free_path_along_worst_axis_1e-16_ohm_m2": 21.3}, "ground_state": {"method": "r²SCAN", "program": "dft", "energy_above_hull_meV_per_atom": 94, "magnetic_order": "antiferromagnetic"}, "notes_on_the_results": {"notes": ["The plasma frequency is 5.71 eV in the ab plane and 4.12 along c, with a root mean square of 5.24. On their own k-mesh, these sums have 0.41 states per eV and atom at the Fermi level.", "The resistivity times λ is 12.1 × 10⁻¹⁶ Ω m² in the ab plane and 21.3 along c, with a harmonic mean of 14.1.", "The remaining notes are on the crystal's structure and ground state.", "In its magnetic order, a distortion strains the crystal by up to 0.9% and shifts atoms by up to 0.02 Å, which is averaged out in the structure that is given."]}, "run_times": {"this_property": ["r²SCAN single point with band energies, 11 runs (8 atoms, 1,664 k-points, spin-polarised): from 32 s (bands at 320 k-points) to 1.8 min (bands at 627 k-points) on 16 vCPUs, summing to 11 min.", "BoltzTraP2, band interpolation and Boltzmann transport, 4 runs (8 atoms, 12 bands): from 10 s (130 irreducible k-points) to 42 s (2,508 irreducible k-points) on 4 vCPUs (AMD EPYC), summing to 80 s.", "Together these used 2.9 vCPU-hours."]}}